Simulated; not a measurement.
{"formula": "MgMo2O2(PO4)2", "space_group": "P-1", "property": "band gap", "method": {"name": "HSE06, without phonons or spin–orbit coupling", "program": "dft", "known_error": "In our one test on a magnet of a 4d or 5d metal HSE06's gap was about 2 eV wider than the measured one, and in 44 magnetic insulators of 3d metals it missed by 0.7 eV on average."}, "notes": ["Whether the gap is direct is judged in the zone of the magnetic cell, which is twice as large as the crystal's primitive cell and folds its bands.", "An atomic sphere holds only a third to three quarters of a 4d or 5d ion's spin.", "The remaining notes are on the crystal's structure and ground state.", "The gap in r²SCAN+U may be too narrow, but a U on Mo or W can also open a gap in a crystal that is really a metal.", "r²SCAN+U can choose the wrong magnetic order, or give one to a crystal that really has none."], "caution": "Some of these results are doubtful; see the notes after them.", "values": {"band_gap_eV": 1.53, "gap_type": "indirect", "least_direct_gap_eV": 1.94, "sizes_of_the_largest_moments_within_atomic_spheres_μB": {"Mo": 1.67}}, "structure": {"cell": {"a": 5.152, "b": 5.559, "c": 7.349, "alpha": 113.13, "beta": 110.57, "gamma": 88.77}, "sites": [["Mg", "1a", 0, 0, 0], ["Mo", "1b", 0, 0, 0.5], ["Mo", "1c", 0, 0.5, 0], ["P", "2i", 0.3665, 0.6088, 0.736], ["O", "2i", 0.052, 0.8734, 0.2431], ["O", "2i", 0.2372, 0.7087, 0.9104], ["O", "2i", 0.3089, 0.3078, 0.6261], ["O", "2i", 0.2585, 0.7485, 0.5882], ["O", "2i", 0.3128, 0.3165, 0.1563]], "relaxed_in": "r²SCAN+U (U = 2.7 eV on Mo)", "starting_structure": "a calculated one from the Materials Project"}, "ground_state": {"method": "r²SCAN+U", "program": "dft", "energy_above_hull_meV_per_atom": 36, "band_gap_eV": 1.55, "magnetic_order": "antiferromagnetic"}, "notes_on_the_results": {"notes": ["HSE06 can hold up moments and open a false gap in a compound of a 4d or 5d metal that is really a metal, as many ruthenates and molybdates are.", "The remaining notes are on the crystal's structure and ground state.", "The crystal's relaxation moved far from the starting structure."]}, "run_times": {"this_property": ["HSE06 single point with band energies, 2 runs (30 atoms, 3×3×3 k-mesh, bands at 9 k-points, spin-polarised): 65 to 72 s each on 16 vCPUs (AMD EPYC).", "PBEsol+U single point, 2 runs (30 atoms, 8 k-points, spin-polarised): 10 to 13 s each on 4 vCPUs (AMD EPYC).", "PBEsol+U search for the lowest filling of the orbitals (30 atoms, 8 k-points, spin-polarised, light settings): 84 s on 4 vCPUs (AMD EPYC).", "Together these used 44 vCPU-minutes."]}}